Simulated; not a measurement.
{"formula": "Gd3NiPdAgIn3", "space_group": "P-6", "property": "magnetic ground state among collinear orders", "method": {"name": "r²SCAN", "program": "dft", "known_error": "On compounds whose moments are Gd's in our tests, it told rightly whether a magnet has a net moment or is an antiferromagnet in 74 of 88, and gave a net moment to 14 of the 68 antiferromagnets. Its competing phases and elements may have used any of our builds. Put on one zero, their energies agreed within 0.13 meV per atom in nine of ten, but about one magnetic run in fifty ended in another state."}, "notes": ["The moments are spins alone, and a site's is that within a sphere whose radius is about 0.4 of its atom's shortest bond.", "r²SCAN can choose the wrong magnetic order in a metal."], "caution": "Some of these results are doubtful; see the notes after them.", "structure": {"cell": {"a": 7.673, "c": 3.892}, "sites": [["Gd", "3j", 0.0129, 0.4109, 0], ["Ni", "1a", 0, 0, 0], ["Pd", "1d", "1/3", "2/3", 0.5], ["Ag", "1f", "2/3", "1/3", 0.5], ["In", "3k", 0.2451, 0.2431, 0.5]], "relaxed_in": "r²SCAN", "starting_structure": "a calculated one from the Open Quantum Materials Database"}, "values": {"magnetic_order": "ferromagnetic", "kind_of_order_is_decided_in_this_method": true, "net_moment_μB_per_formula_unit": 22.53, "magnetisation_T": 1.32, "site_moments_μB": {"Gd": 7.14, "Ni": 0.03, "Pd": -0.03, "Ag": 0.04}, "spin_polarisation_at_fermi_level_percent": -20, "list_of_orders": [{"order": "parallel spins", "energy_meV_per_magnetic_atom": 0}, {"order": "spins opposed in 1/3 of the Gd–Gd pairs at 3.90 Å and none at 4.18 Å", "energy_meV_per_magnetic_atom": 6.7}, {"order": "spins opposed in 5/6 of the Gd–Gd pairs at 3.90 Å and none at 4.18 Å", "energy_meV_per_magnetic_atom": 7.6}, {"order": "spins opposed in half of the Gd–Gd pairs at 3.90 Å and 2/3 at 4.18 Å", "energy_meV_per_magnetic_atom": 9.0}]}, "ground_state": {"method": "r²SCAN", "program": "dft", "energy_above_hull_meV_per_atom": 0}, "notes_on_the_results": {"notes": ["By their coarse meshes of k-points, the list's energies can be several meV off.", "The polarisation is averaged over about 0.1 eV, and is negative since it favours the minority spin.", "This is the lowest state found from nine collinear starts. The list's distances and energies, per Gd, are from rougher runs with fewer k-points, on the structure relaxed from parallel spins. With the two compared states relaxed and with the full k-points, the best other state lies 7.8 meV per Gd higher. The list leaves out further states, from +11.3 up."]}}